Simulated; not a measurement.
{"formula": "Ag2IF·H2O", "space_group": "P2_1", "property": "Seebeck coefficient against doping and temperature", "of": {"carriers": "holes"}, "method": {"name": "Boltzmann equation at a constant relaxation time, on HSE06's bands with spin–orbit coupling, as our own script fitted them to its levels and r²SCAN's", "program": "The DFT code and BoltzTraP2 26.3.1", "known_error": "In our only tests with gaps over 1 eV in r²SCAN, on three oxides and TiCoSb, whose gaps reach 2.2 eV, it fell short of all 14 measured coefficients, typically by a third."}, "notes": ["BoltzTraP2 interpolated the bands from 267 k-points that symmetry leaves distinct, and misses further points near the edges by about 1 meV.", "Each mass is that of one parabolic band with as many holes and the same conductivity or Seebeck coefficient.", "While one sign of carrier conducts, the coefficient depends on how the relaxation time changes with energy, and not on its length. The second set of values has scattering in proportion to the density of states, which in doped crystals missed measurements by more, nearly always falling short, and sometimes had the wrong sign.", "The highest power factor is sought among the dopings of 10¹⁷ to 10²¹ per cm³ that give the coefficient the carriers' own sign, and leave the Fermi level within 0.5 eV of the gap.", "Doping only moves the Fermi level in the static crystal's bands, which is crude at 10²¹ per cm³. Phonon drag and polarons are left out, and whether the crystal can be so doped or so heated isn't calculated.", "The remaining notes are on the crystal's structure and ground state.", "r²SCAN+rVV10 puts Cu's and Ag's filled d levels too high, so such a compound's gap is typically 1 to 2 eV too narrow, and can close."], "caution": "Some of these results are doubtful; see the notes after them.", "structure": {"cell": {"a": 4.644, "b": 7.849, "c": 6.063, "beta": 97.61}, "sites": [["Ag", "2a", 0.0061, 0, 0.2868], ["Ag", "2a", 0.1017, 0.6342, 0.3007], ["O", "2a", 0.2345, 0.9861, 0.9726], ["H", "2a", 0.2818, 0.8639, 0.9545], ["H", "2a", 0.4196, 1.0525, 0.9953], ["I", "2a", 0.3369, 0.2991, 0.4769], ["F", "2a", 0.3086, 0.6642, -0.0289]], "relaxed_in": "r²SCAN+rVV10", "starting_structure": "a calculated one from the Materials Project"}, "values": {"net_doping_per_cm3": [1e+18, 1e+19, 1e+20, 1e+21], "seebeck_coefficient_microvolt_per_K": {"300 K": [527, 330, 150, 28], "600 K": [613, 415, 222, 60], "900 K": [663, 465, 270, 96]}, "seebeck_coefficient_with_scattering_by_density_of_states_microvolt_per_K": {"300 K": [464, 269, 99, -1], "600 K": [556, 359, 169, 12], "900 K": [608, 410, 215, 37]}, "seebeck_coefficient_by_axis_microvolt_per_K": {"best conducting": {"300 K": [527, 331, 151, 23], "600 K": [611, 413, 220, 50], "900 K": [656, 458, 261, 79]}, "second": {"300 K": [527, 331, 152, 40], "600 K": [621, 423, 232, 87], "900 K": [685, 487, 293, 134]}, "third": {"300 K": [509, 312, 126, 51], "600 K": [604, 407, 219, 129], "900 K": [703, 506, 317, 193]}}, "conductivity_over_relaxation_time_1e18_per_ohm_m_s": {"300 K": [0.039, 0.39, 3.6, 21], "600 K": [0.031, 0.31, 3.0, 19], "900 K": [0.024, 0.24, 2.3, 16]}, "conductivity_over_relaxation_time_by_axis_1e18_per_ohm_m_s": {"best conducting": {"300 K": [0.091, 0.91, 8.5, 49], "600 K": [0.073, 0.73, 6.9, 42], "900 K": [0.056, 0.55, 5.3, 34]}, "second": {"300 K": [0.023, 0.22, 2.1, 14], "600 K": [0.019, 0.19, 1.8, 13], "900 K": [0.015, 0.15, 1.5, 12]}, "third": {"300 K": [0.0029, 0.029, 0.25, 1.1], "600 K": [0.002, 0.02, 0.18, 1.3], "900 K": [0.0017, 0.017, 0.16, 1.4]}}, "fermi_level_below_the_valence_band_top_eV": {"300 K": [-0.09, -0.03, 0.05, 0.22], "600 K": [-0.25, -0.13, 0.0, 0.2], "900 K": [-0.43, -0.25, -0.07, 0.17]}, "conductivity_mass_in_electron_masses": {"300 K": [0.72, 0.73, 0.78, 1.3], "600 K": [0.9, 0.9, 0.95, 1.5], "900 K": [1.2, 1.2, 1.2, 1.8]}, "seebeck_mass_in_electron_masses": {"300 K": [1.3, 1.3, 1.3, 0.92], "600 K": [1.3, 1.3, 1.2, 1.0], "900 K": [1.2, 1.2, 1.2, 1.1]}, "highest_power_factor_over_relaxation_time_1e10_W_per_m_K2_s": {"300 K": 8.2, "600 K": 16, "900 K": 21}, "doping_at_that_power_factor_per_cm3": {"300 K": 1e+20, "600 K": 2e+20, "900 K": 3e+20}, "seebeck_coefficient_at_that_power_factor_microvolt_per_K": {"300 K": 148, "600 K": 171, "900 K": 180}, "gap_of_these_bands_eV": 2.12}, "ground_state": {"method": "r²SCAN+rVV10", "program": "dft", "energy_above_hull_meV_per_atom": 0, "magnetic_order": "none"}, "notes_on_the_results": {"notes": ["The bands are r²SCAN's, corrected by a fit to HSE06's own levels at 39 k-points. Near the edges the fit misses a point that is left out of it by about 3 meV, on average.", "The bands have a gap of 2.12 eV, against a gap of 1.45 eV in r²SCAN with spin–orbit coupling.", "Within 0.3 eV of their top, the valence bands have maxima at Γ (one valley) and at the zone-boundary point k = (0, 0, 0.5) (one valley, in one spin–orbit branch, 0.07 eV lower). Here k is in the reciprocal axes of the conventional cell. Valleys with a barrier of under 15 meV between them count as one. Where the coupling parts the spins, a valley that is named for a point may lie beside it.", "The values without an axis are for grains of all orientations side by side. In so low a symmetry the axes are the conductivity's principal ones, which are found anew at each doping and temperature. It can conduct under 5% as well along the third as it does at best, so the coefficient there is of little use.", "The remaining notes are on the crystal's structure and ground state.", "The crystal's relaxation moved far from the starting structure.", "The crystal's strongest bonds, judged by their lengths, formed layers before its relaxation, and now form a three-dimensional network."]}, "run_times": {"this_property": ["r²SCAN single point, 2 runs (14 atoms): 10 s (40 k-points) and 25 s (168 k-points) on 4 vCPUs (AMD EPYC).", "r²SCAN single point with band energies (14 atoms, 40 k-points, bands at 100 k-points): 14 s on 16 vCPUs (AMD EPYC).", "r²SCAN single point with band energies (14 atoms, 40 k-points, bands at 5 k-points): 19 s on 4 vCPUs (AMD EPYC).", "r²SCAN+SOC single point with band energies, 6 runs (14 atoms, 40 k-points): from 15 s (bands at 9 k-points) to 54 s (bands at 107 k-points) on 16 vCPUs (AMD EPYC), summing to 3.0 min.", "Gaussian-process model of a hybrid's correction to the bands, 3 runs: 1 to 2 s each on 4 vCPUs (AMD EPYC), summing to 5 s.", "HSE06+SOC single point with band energies, 2 runs (14 atoms, 20 k-points, light settings): 2.6 min (bands at 12 k-points) and 3.2 min (bands at 18 k-points) on 16 vCPUs (AMD EPYC).", "BoltzTraP2, band interpolation and Boltzmann transport (14 atoms, 10 bands, 267 irreducible k-points): 6 s on 4 vCPUs (AMD EPYC).", "BoltzTraP2, band interpolation and search for valleys (14 atoms, 10 bands, 267 irreducible k-points): 3 s on 4 vCPUs (AMD EPYC).", "Together these used 2.5 vCPU-hours."]}}